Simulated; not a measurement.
{"material": "amorphous Si₆₀B₄₀ oxynitride with 46% N", "nominal_atomic_percent": {"B": 16.24, "N": 27.33, "O": 32.08, "Si": 24.36}, "how_its_cells_were_made": "The learned potential PET-MAD-S 1.6 cooled 6 melts of about 99 atoms (starting temperature 3800 to 4200 K) at 110 K/ps, with its pressure corrected to DFT's, to 45% of their starting temperature, and then to 300 K in a few ps. VASP, in r²SCAN+rVV10 without spin, then relaxed each glass's atoms and volume at 0 K. Springs kept the hot anions from pairing. So fast a quench leaves more disorder than a real glass has, and the composition may really crystallise or unmix.", "caution": "Some of these results are doubtful; see the notes after them.", "cell": "Number 3 of 6. One cell's values scatter about the glass's.", "atoms_in_the_cell": {"B": 16, "N": 28, "O": 32, "Si": 25}, "structure": {"method": "A learned potential's quench, last relaxed in r²SCAN+rVV10 by our DFT code.", "cubic_cell_side_angstrom": 10.883, "positions_angstrom": {"B": [[7.09, 9.29, 0.66], [4.19, 7.0, 5.1], [6.76, 3.85, 7.69], [0.56, 8.4, 4.33], [6.87, 10.74, 5.62], [5.87, 6.93, 0.78], [7.63, 1.42, 7.56], [2.72, 10.24, 8.15], [4.33, 5.76, 0.38], [5.3, 9.15, 4.48], [9.57, 7.65, 8.93], [4.48, 1.87, 1.67], [5.25, 10.36, 8.33], [9.94, 3.91, 4.77], [6.48, 4.99, 9.86], [0.53, 9.44, 9.16]], "N": [[4.52, 0.69, 2.48], [6.87, 1.09, 6.39], [7.55, 2.92, 2.81], [10.05, 0.84, 1.32], [6.89, 7.86, 1.12], [7.47, 2.72, 8.22], [10.22, 8.29, 4.99], [3.47, 6.8, 3.95], [5.77, 10.5, 4.78], [7.91, 9.7, 5.87], [2.62, 2.87, 9.31], [4.02, 9.8, 7.84], [5.07, 8.88, 3.1], [9.61, 2.28, 9.91], [4.57, 5.82, 6.05], [8.42, 0.38, 8.18], [6.31, 9.46, 7.94], [5.69, 5.83, 10.77], [4.92, 8.22, 5.54], [6.47, 3.81, 6.27], [5.9, 10.17, 0.58], [5.19, 2.34, 4.51], [4.21, 1.67, 0.27], [6.11, 4.89, 8.47], [10.52, 10.43, 9.64], [0.35, 9.28, 1.04], [3.15, 9.1, 1.59], [10.27, 3.28, 5.84]], "O": [[3.2, 0.42, 4.86], [2.48, 0.68, 8.18], [7.51, 4.26, 10.37], [5.39, 0.61, 9.04], [9.41, 7.73, 1.97], [1.21, 2.59, 0.53], [1.93, 2.72, 6.62], [10.85, 1.32, 7.59], [0.03, 8.01, 9.31], [9.45, 6.39, 9.48], [5.8, 4.82, 3.74], [0.66, 0.96, 5.09], [4.82, 3.12, 2.08], [0.89, 7.66, 3.17], [8.38, 9.67, 0.37], [4.49, 6.81, 1.38], [4.81, 7.28, 8.19], [1.05, 5.27, 9.44], [6.98, 1.74, 10.75], [9.59, 4.59, 3.74], [9.77, 3.66, 1.32], [7.95, 5.57, 2.1], [1.69, 9.38, 8.49], [0.48, 6.58, 0.73], [4.44, 2.28, 7.15], [1.64, 0.17, 2.74], [1.53, 9.32, 4.72], [3.35, 5.15, 8.3], [8.78, 8.39, 8.18], [7.69, 7.78, 3.82], [3.21, 5.12, 0.05], [2.1, 0.22, 0.08]], "Si": [[7.95, 9.71, 7.61], [7.98, 7.16, 2.29], [5.65, 0.84, 10.61], [1.79, 10.15, 1.38], [4.69, 9.98, 1.83], [10.41, 2.29, 0.65], [8.64, 4.08, 2.43], [4.74, 5.74, 7.77], [2.5, 1.8, 10.71], [3.76, 7.82, 2.69], [9.93, 10.34, 0.48], [7.95, 2.74, 9.89], [2.53, 4.54, 9.54], [9.92, 0.94, 8.84], [1.71, 0.0, 4.34], [2.93, 2.18, 7.76], [5.7, 2.29, 6.12], [5.01, 8.56, 7.22], [4.62, 0.77, 4.17], [8.68, 8.59, 4.84], [5.56, 4.79, 5.29], [0.45, 2.09, 6.25], [0.12, 6.39, 10.08], [6.01, 3.23, 3.2], [0.1, 7.79, 1.78]]}}, "density": {"method": "The volume that VASP's r²SCAN+rVV10 gave after the learned potential's quench.", "known_error": "It was 4% from the measured density (root mean square) in 45 oxide glasses and dense films.", "g_per_cm3": 2.29}, "thermal_conductivity": {"method": "Calculated by the harmonic theory of Allen and Feldman, in r²SCAN+rVV10 without spin, by our plane-wave PAW DFT code. That relaxed the cell's atoms again at its volume, to 0.003 eV/Å, and found its force constants by perturbation theory, at 500 eV and Γ. They were interpolated to 4×4×4 wavevectors, with the long-ranged forces of the Born charges. A mode's diffusivity sums its couplings to the others by the heat flux, and we gave that sum's delta function a Gaussian's standard deviation of 1.9 meV, which is four spacings of the lower half of the modes. The modes have Bose–Einstein statistics, and the structure is frozen at every temperature. Anharmonicity, the long free paths of sound waves, any electrons' heat and a film's interfaces are left out.", "known_error": "It usually reads low, and it failed its check on films. For about 55 bulk oxide glasses at room temperature, it gave a median 0.8 of the measured value, and 0.65 to 1.1 for eight in ten. About a quarter of those were measured as diffusivities, which we multiplied by our own heat capacities. For 19 oxide and nitride films the median was 0.8 too, but that range was 0.5 to 1.6, and it predicted the changes between one laboratory's films no better than assuming none. In–Zn and In–Ga–Zn oxides read 0.45 to 0.75, and no oxide of Hf or Zr could be checked. Other temperatures are nearly unchecked, and the cold values can be much lower still, as Si₃N₄'s was at 100 K.", "at_300_k_w_per_m_k": 0.902, "along_x_y_and_z_at_300_k_w_per_m_k": [0.917, 0.892, 0.897], "by_temperature_w_per_m_k": {"100 K": 0.374, "150 K": 0.563, "200 K": 0.707, "250 K": 0.817, "300 K": 0.902, "400 K": 1.02, "500 K": 1.1, "600 K": 1.15}}, "dielectric_response": {"method": "Perturbation theory in r²SCAN+rVV10 by our DFT code, on a shifted 2×2×2 mesh, with the ions' part from the harmonic modes at Γ. One soft mode can dominate that part in a cell.", "known_error": "These weren't themselves checked against measurements. In 356 oxide cells both constants were a median 2% above those of a method in VASP, whose static constant erred by about 25% against measured oxides. That one was 1.6 to 1.8 times too high for five of nine films with much La or Zr, and only 0.4 to 0.6 of the four highest measured constants, those of Nb₂O₅, SrTa₂O₆, LaLuO₃ and a bismuth borate.", "electronic_dielectric_constant": 2.81, "static_dielectric_constant": 5.08, "mean_born_charges_e": {"B": 2.09, "N": -2.04, "O": -1.77, "Si": 3.21}}, "notes_on_the_results": {"caution": ["In this cell, as last relaxed in r²SCAN+rVV10 by our DFT code, boron has only two neighbours within 2 Å at 1 of 16 sites. The learned potential's fast quench often leaves such atoms, which a real glass needn't have. In r²SCAN+rVV10, cells with them typically have a harmonic mode at 1,800 to 2,100 cm⁻¹, which cells without them lack."]}, "run_times": ["r²SCAN+rVV10 relaxation, perturbation theory with a field and Allen–Feldman sums in our DFT code (101 atoms): 346 s on 16 vCPUs (AMD EPYC)."]}